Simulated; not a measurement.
{"formula": "LuAu4", "space_group": "I4/m", "property": "electric field gradients and quadrupole couplings", "method": {"name": "r²SCAN", "program": "dft", "known_error": "These runs use's own PAW data, which differ from the ground state's."}, "notes": ["The gradients are for atoms at rest. Vzz is the tensor's principal value of largest size. A coupling is the size of eQVzz/h, for the isotope's tabulated quadrupole moment Q (Stone, IAEA, INDC(NDS)-0833, 2021).", "Spin–orbit coupling is left out, which can move the gradients at and beside Lu and Au. In our tests it moved some heavy elements' by next to nothing, and Bi's in Bi₂Se₃ by over half."], "caution": "Some of these results are doubtful; see the notes after them.", "values": {"sites": {"Lu": {"Vzz_1e21_V_per_m2": -4.25, "asymmetry": 0.0, "isotope": "175Lu", "quadrupole_coupling_size_MHz": 359, "highest_NQR_line_MHz": 76.8}, "Au": {"Vzz_1e21_V_per_m2": -7.66, "asymmetry": 0.69, "Vzz_axis": "at right angles to c", "isotope": "197Au", "quadrupole_coupling_size_MHz": 101, "highest_NQR_line_MHz": 54.6}}}, "structure": {"cell": {"a": 6.706, "c": 4.122}, "sites": [["Lu", "2a", 0, 0, 0], ["Au", "8h", 0.2, 0.3985, 0]], "relaxed_in": "r²SCAN", "starting_structure": "a calculated one from the Materials Project"}, "ground_state": {"method": "r²SCAN", "program": "dft", "energy_above_hull_meV_per_atom": 0, "magnetic_order": "none"}, "notes_on_the_results": {"notes": ["By Löwdin's projections in the DFT code, Au's d orbitals hold 9.67 electrons, and dxy + dx²−y² − (dxz + dyz)/2 − dz² is −0.02, with z along the axis of Vzz. These counts move charge from anions to cations, so they compare only between sites with like neighbours, and to about 0.03 electron. A positive imbalance makes Vzz more positive, but uneven p orbitals, which aren't counted, often outweigh it.", "The gradient at Au is less sure than the known error says. Those of linear gold(I) were 11 to 38% too small, and those of square-planar gold(III) up to 1.9 mm/s off, most of all where the measured one is near zero.", "At Lu, a coarser mesh of k-points may change the gradient by up to a quarter, or by 0.04 × 10²¹ V/m² where it is small."]}, "run_times": {"this_property": ["r²SCAN single point with electric field gradients (5 atoms, 4,320 k-points): 2.2 min on 4 vCPUs (Intel Xeon).", "r²SCAN single point with electric field gradients on a coarser k-mesh as a check (5 atoms, 2,048 k-points): 41 s on 4 vCPUs (Intel Xeon).", "r²SCAN single point (5 atoms, 1,215 k-points): 25 s on 4 vCPUs (AMD EPYC).", "Together these used 13 vCPU-minutes."]}}